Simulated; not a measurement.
{"formula": "LiMnNp2O8", "space_group": "Cmmm", "property": "Mössbauer parameters", "of": {"nucleus": "237Np"}, "method": {"name": "r²SCAN", "program": "dft", "known_error": "In our tests its isomer shifts missed 6 measured ones by 6 mm/s on average, of a range of 92."}, "notes": ["The parameters are for atoms at rest. They are calculated with harder PAW data than usual. Velocities are for the γ ray of 59.54 keV. They are calculated without the U, on the structure and in the magnetic order that r²SCAN+U gave. The coupling is eQVzz, for the ground level's tabulated quadrupole moment Q of +3886 mb (Stone, IAEA, INDC(NDS)-0833, 2021).", "The isomer shift is against NpAl₂, from the density at the nucleus by a straight line that is fitted to the measured shifts of 6 sites. So few sites, of which only one is in a metal, make the known error itself unsure. The one of Np(VI) was missed by 16 mm/s when it was left out of the fit. We haven't compared this nucleus's calculated couplings with measured ones.", "Spin–orbit coupling is left out, which can move the gradients at and beside Np. In our tests it moved some heavy elements' by next to nothing, and Bi's in Bi₂Se₃ by over half.", "The gradients are those of the magnetic state, whose order, uneven filling of the orbitals or slight distortion can give a site a gradient or an asymmetry that the structure's symmetry forbids.", "The remaining notes are on the crystal's structure and ground state.", "The ground state's moments on neptunium are the spins alone, without the orbital moments that spin–orbit coupling brings. The real moments on neptunium, and their order, may be quite different, or they may vanish.", "In our tests on oxides, the gap in r²SCAN with a U missed measured ones by 0.5 eV on average, and was about as often too wide as too narrow.", "r²SCAN+U can choose the wrong magnetic order, or give one to a crystal that really has none."], "caution": "The crystal's structure or ground state is in some doubt; see the notes after the results.", "structure": {"cell": {"a": 6.471, "b": 6.436, "c": 6.971}, "sites": [["Li", "2a", 0, 0, 0], ["Mn", "2d", 0, 0, 0.5], ["Np", "4l", 0, 0.5, 0.2459], ["O", "4i", 0, 0.3069, 0], ["O", "4j", 0, 0.2902, 0.5], ["O", "8o", 0.2061, 0, 0.2619]], "relaxed_in": "r²SCAN+U (U = 1.7 eV on Mn and 1 eV on Np)", "starting_structure": "a calculated one from the Alexandria database"}, "values": {"sites": {"Np": {"isomer_shift_mm_per_s": -54, "quadrupole_coupling_mm_per_s": null}}}, "ground_state": {"method": "r²SCAN+U", "program": "dft", "energy_above_hull_meV_per_atom": 73, "magnetic_order": "antiferromagnetic"}, "notes_on_the_results": {"notes": ["At Np the calculation gives a quadrupole coupling eQVzz of −145.11 mm/s, from Vzz = −74.2 along c and η = 0.18, with Vzz in 10²¹ V/m².", "No quadrupole coupling is given as a value, since the f shell may be partly filled, and this calculation can't be relied on for which of its orbitals are filled.", "No hyperfine field is given, since at Np it usually comes mostly from the 5f electrons' orbital moment, which needs spin–orbit coupling.", "The remaining notes are on the crystal's structure and ground state.", "The electrons with a U may settle in several states, and this is the lowest that a search found in this cell."]}, "run_times": {"this_property": ["r²SCAN single point (24 atoms, 32 k-points, spin-polarised): 92 s on 4 vCPUs (Intel Xeon).", "r²SCAN single point (24 atoms, 128 k-points, spin-polarised): 39 s on 16 vCPUs (Intel Xeon).", "r²SCAN single point with electric field gradients (24 atoms, 128 k-points, spin-polarised, 800 eV cutoff): 77 s on 16 vCPUs (Intel Xeon).", "Together these used 37 vCPU-minutes."]}}